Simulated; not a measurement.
{"formula": "Y5Ga2Sn", "space_group": "I4/mcm", "property": "orbital make-up of the electronic states", "method": {"name": "r²SCAN, with Löwdin's projections of the states", "program": "our DFT code", "known_error": "In our tests on 61 crystals, our DFT code and VASP agreed within 0.05 eV on a centre and 1 point on a share nine times in ten, but another choice of orbitals often changes a share by 10 to 60% of itself, and typically moves a centre by 0.1 eV, or by 0.3 for an early metal's d and 0.7 for a metal's p."}, "notes": ["Our DFT code projects the states on free atoms' orbitals, made orthogonal by Löwdin's method, and our own script averages over energy, so counts and shares are approximate.", "A shell's centre is the mean energy of the middle 80% of its filled states, over all its element's atoms, and its marks are the means around their 10% and 90% points. Its count includes its share of the bonds, so a formally empty shell has one too.", "Energies are from the Fermi level, and states are counted down to −17 eV. A shell may have gaps between its marks, so its centre is a mean and needn't be a level. Weight in a distant band can pull a mark far out, and the centre too.", "Densities of states are of both spins, and are converged to about 5%, except beside narrow peaks and in dips. Those at the Fermi level are averaged over about 0.1 eV, so beside a steep edge they take in its tail.", "The rest of the states lies in shells that aren't named, such as most elements' outer s, or in no orbital, as between the atoms. Most metals' empty p shells aren't projected on, so their neighbours' counts and shares take in part of that weight.", "The d shell of Y is wide enough to take in part of the neighbours' states, so its weight in the filled states and at the Fermi level can be too high.", "These states are calculated without spin–orbit coupling, which would split Sn 5p."], "caution": "The crystal's structure or ground state is in some doubt; see the notes after the results.", "structure": {"cell": {"a": 7.867, "c": 13.812}, "sites": [["Y", "4c", 0, 0, 0], ["Y", "16l", 0.163, 0.663, 0.1428], ["Ga", "8h", 0.3701, 0.8701, 0], ["Sn", "4a", 0, 0, 0.25]], "relaxed_in": "r²SCAN", "starting_structure": "a calculated one from the Open Quantum Materials Database"}, "values": {"filled_shells": {"Y 4d": {"electrons_per_atom": 1.9, "centre_eV": -1.64, "lower_mark_eV": -5.3, "upper_mark_eV": -0.3}, "Ga 4s": {"electrons_per_atom": 1.2, "centre_eV": -6.3, "lower_mark_eV": -7.3, "upper_mark_eV": -4.1}, "Ga 4p": {"electrons_per_atom": 2.5, "centre_eV": -1.7, "lower_mark_eV": -4.1, "upper_mark_eV": -0.7}, "Sn 5s": {"electrons_per_atom": 1.3, "centre_eV": -7.61, "lower_mark_eV": -8.0, "upper_mark_eV": -6.1}, "Sn 5p": {"electrons_per_atom": 3.3, "centre_eV": -2.23, "lower_mark_eV": -3.4, "upper_mark_eV": -1.0}}, "states_at_the_fermi_level_per_eV_per_atom": 0.62, "mean_states_per_eV_per_atom_in_ranges_from_the_fermi_level": {"−1.5 to 0 eV": 0.82, "−0.3 to 0 eV": 0.57, "0 to 0.3 eV": 1.02, "0 to 1.5 eV": 0.89}, "shares_at_the_fermi_level_percent": {"Y 4d": 81, "Ga 4p": 9, "Sn 5p": 1, "Ga 4s": 1, "the rest": 8}, "states_at_the_fermi_level_per_eV_per_atom_of_its_element": {"Y 4d": 0.8, "Ga 4s": 0.019, "Ga 4p": 0.22, "Sn 5s": 0.005, "Sn 5p": 0.059}}, "ground_state": {"method": "r²SCAN", "program": "our DFT code", "energy_above_hull_meV_per_atom": 0, "magnetic_order": "ferromagnetic", "kind_of_order_is_decided_in_this_method": false}, "notes_on_the_results": {"notes": ["Within 1.5 eV of the Fermi level the density of states, per eV and atom and averaged over about 0.1 eV, is highest (1.55) at −1.00 eV. It stays above half of that from −1.38 to −0.78 eV. Within 1.5 eV of the Fermi level it is lowest (0.22) at the upper end of that range.", "The remaining notes are on the crystal's structure and ground state.", "The magnetic order is undecided, since the lowest states are too close to rank with confidence. DFT often gives a metal weak moments that the real one lacks, so this one's may not be real."]}, "run_times": {"this_property": ["Our DFT code, r²SCAN single point with density of states, 2 runs (16 atoms, 10×10×10 k-mesh for the density of states, spin-polarised): 80 s (5×5×5 k-mesh) and 3.4 min (8×8×8 k-mesh) on 16 vCPUs."]}}